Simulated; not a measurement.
{"formula": "NiRhVS4", "space_group": "Imma", "property": "relaxed structure and formation energy", "method": {"name": "r²SCAN", "program": "dft", "known_error": "On magnetic metals in our tests, it missed measured formation enthalpies by 0.08 eV per atom and volumes by 2% on average. Its competing phases and elements may have used any of our builds. Put on one zero, their energies agreed within 0.13 meV per atom in nine of ten, but about one magnetic run in fifty ended in another state."}, "notes": ["A learned potential took the relaxation's first steps, and DFT finished it. No distortion of lower symmetry was looked for, except any that an order of spins or orbitals brings, so the crystal may be unstable against one.", "The hull is built from a list of measured and predicted phases of these elements, in the same method. Most of those were relaxed by a learned potential and then loosely by DFT, which in a few left the potential's cell as it was.", "In our tests the cohesive energies of 22 transition metals missed by 0.4 eV per atom on average, and a compound carries its elements' errors in proportion.", "The states at the Fermi level are averaged over about 0.1 eV.", "A label such as S1 counts that element's sites, in the structure's order.", "Our list of phases has no other structure of this formula, so none was compared.", "Without a U, r²SCAN can turn an insulating sulfide or selenide with moments into a metal, as r²SCAN did GaV₄S₈ in our tests, though most such metals had no gap in HSE06 either.", "r²SCAN can give a metal moments that are too large, or that the real one lacks, and can choose the wrong order."], "structure": {"cell": {"a": 6.683, "b": 7.107, "c": 9.749}, "sites": [["Ni", "4e", 0, 0.25, 0.632], ["Rh", "4a", 0, 0, 0], ["V", "4c", 0.25, 0.25, 0.25], ["S", "8h", 0, 0.0107, 0.2453], ["S", "8i", 0.2389, 0.25, 0.0039]], "relaxed_in": "r²SCAN", "before_relaxation": {"source": "a calculated one from the Alexandria database", "space_group": "Imma", "cell": {"a": 6.641, "b": 7.118, "c": 9.693}, "sites": [["Ni", "4e", 0, 0.25, 0.6306], ["Rh", "4a", 0, 0, 0], ["V", "4c", 0.25, 0.25, 0.25], ["S", "8h", 0, 0.0086, 0.2484], ["S", "8i", 0.2415, 0.25, 0.0044]]}}, "values": {"formation_energy_eV_per_atom": -0.788, "energy_above_hull_meV_per_atom": 22, "cohesive_energy_eV_per_atom": 4.59, "band_gap_eV": 0.0, "states_at_fermi_level_per_eV_per_atom": 0.55, "unenhanced_sommerfeld_coefficient_mJ_per_K2_per_mol_of_atoms": 1.3, "density_g_per_cm3": 4.89, "volume_Å3_per_atom": 16.54, "magnetic_order": "ferrimagnetic", "kind_of_order_is_decided_in_this_method": true, "net_moment_μB_per_formula_unit": 0.22, "dimensions_of_bonding": 3, "is_polar": false, "nearest_neighbours_Å": {"Ni–S": 2.19, "V–S": 2.38, "Rh–S": 2.39}, "neighbours": {"Ni": "4 S (2 at 2.19 and 2 at 2.21 Å) [NiS₄ tetrahedron, angles 106 to 114°]", "Rh": "6 S at 2.39 Å [RhS₆ octahedron, angles 84 to 96°]", "V": "6 S (4 at 2.38 and 2 at 2.40 Å) [VS₆ octahedron]", "S1": "1 Ni at 2.21 Å, 2 V at 2.38 Å and 1 Rh at 2.39 Å", "S2": "1 Ni at 2.19 Å, 2 Rh at 2.39 Å and 1 V at 2.40 Å"}, "shortest_distances_of_other_pairs_Å": {"V–V": 3.34, "Rh–V": 3.45, "Rh–Rh": 3.55, "Ni–Rh": 4.0}, "lowest_mixture_of_other_formulas": [{"formula": "Ni3Rh3S8", "space_group": "R-3m", "share_of_atoms": 0.667, "formation_energy_eV_per_atom": -0.564, "structure_is_from": "Alexandria"}, {"formula": "V3S4", "space_group": "C2/m", "share_of_atoms": 0.333, "formation_energy_eV_per_atom": -1.304, "structure_is_from": "the Materials Project"}], "energy_above_that_mixture_meV_per_atom": 22}, "notes_on_the_results": {"notes": ["Through its 4 S, Ni shares corners with 6 Rh and 6 V. Through its 6 S, Rh shares edges with 2 Rh and 4 V, and corners with 6 Ni. Through its 6 S, V shares edges with 4 Rh and 2 V, and corners with 6 Ni.", "The formation energy is relative to ferromagnetic fcc Ni, fcc Rh, bcc V and orthorhombic S₈."]}, "run_times": {"relaxation_and_ground_state": ["The learned potential PET-OMat, first guess at the structure, which DFT may not use (14 atoms): 9 s on 4 vCPUs (AMD EPYC).", "r²SCAN single point (14 atoms, 48 k-points, spin-polarised): 3.1 min on 4 vCPUs (AMD EPYC).", "r²SCAN relaxation (14 atoms, 192 k-points, spin-polarised, 7 steps): 28 s on 16 vCPUs (AMD EPYC).", "r²SCAN single point (14 atoms, 192 k-points, light settings): 13 s on 4 vCPUs (AMD EPYC).", "r²SCAN single point, 16 runs (spin-polarised): from 9 s (14 atoms, 192 k-points, light settings) to 1.8 min (28 atoms, 96 k-points, light settings) on 16 vCPUs, summing to 7.5 min.", "r²SCAN single point with band energies, 2 runs (14 atoms, 384 k-points, spin-polarised): 18 s (bands at 8 k-points) and 35 s (bands at 176 k-points) on 16 vCPUs (AMD EPYC).", "Together these used 2.6 vCPU-hours."]}}